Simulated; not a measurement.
{"series": "Substitutional B at the Frank partial of interstitial type in diamond-cubic elements", "what_changes": "the host", "about": "These values are gathered from the members' own records, and the series may have further members that aren't given here. A pair of members is compared in the methods that have both. The methods disagree on it if two put it in opposite orders, each by more than any stated margin, and it's otherwise too close to tell if one is within that margin. Signs are counted likewise. A percentage is null where the mean size is within the margin. Agreement between methods doesn't show that they're right.", "quantities": [{"quantity": "the binding energy at the best place found, with the Fermi level at mid-gap unless a note says otherwise, in eV (positive for attraction)", "methods_and_checks": ["Plane-wave PAW DFT, on periodic arrays of dislocations 1 to 4 nm apart. r²SCAN relaxed the structures, and the other methods are single points. This kind of calculation missed its small check against measurements. In Si, r²SCAN binds neutral O 44% and neutral B 90% more strongly than measured, and neutral Au 53% more weakly, though measurements average over sites. A weaker check of sites, mostly against images of nitride alloys, passed with 9 of 10: in eight cases in GaN, AlN and diamond (four from one experiment) r²SCAN puts the solute on the observed side of the core, as its size alone would, and in GaN it picks the dislocation that gathers more Al, but not the one that gathers more Mg. Binding energies in other hosts, and the charge levels, are unchecked."], "members": [{"member": "diamond", "note": "Its charge is −1 at the core and −1 in the perfect crystal.", "r²SCAN": 1.08, "HSE06": 1.12, "dielectric-dependent r²SCAN hybrid": 1.13}, {"member": "Si", "note": "Its charge is −1 at the core and −1 in the perfect crystal. Its record lists doubts.", "r²SCAN": 0.71, "HSE06": 0.71, "dielectric-dependent r²SCAN hybrid": 0.72}], "agreement": {"margin": 0.03, "all methods": {"on_each_member's_sign": {"agree": 2, "disagree": 0}, "on_each_pair's_order": {"agree": 1, "disagree": 0}}, "HSE06 against r²SCAN": {"on_each_member's_sign": {"agree": 2, "disagree": 0}, "on_each_pair's_order": {"agree": 1, "disagree": 0}, "mean_difference": 0.02, "mean_absolute_difference_as_percent_of_the_mean_size": 2.2, "mean_absolute_difference_in_changes_between_members_as_percent_of_their_mean_size": 10.8}, "dielectric-dependent r²SCAN hybrid against r²SCAN": {"on_each_member's_sign": {"agree": 2, "disagree": 0}, "on_each_pair's_order": {"agree": 1, "disagree": 0}, "mean_difference": 0.03, "mean_absolute_difference_as_percent_of_the_mean_size": 3.4, "mean_absolute_difference_in_changes_between_members_as_percent_of_their_mean_size": 10.8}}}]}